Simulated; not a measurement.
{"formula": "Y4CS3", "space_group": "Cmmm", "property": "electric field gradients and quadrupole couplings", "method": {"name": "r²SCAN", "program": "dft", "known_error": "In our tests on 74 crystals, 83 quadrupole couplings of various elements lay typically 10% from the measured ones, and within 25% four times in five, though small ones can be far off."}, "notes": ["The gradients are for atoms at rest. Vzz is the tensor's principal value of largest size. A coupling is the size of eQVzz/h, for the isotope's tabulated quadrupole moment Q (Stone, IAEA, INDC(NDS)-0833, 2021). A site's number counts its element's sites in the structure's order."], "caution": "Some of these results are doubtful; see the notes after them.", "values": {"sites": {"Y1": {"Vzz_1e21_V_per_m2": 3.46, "asymmetry": 0.29}, "Y2": {"Vzz_1e21_V_per_m2": -3.67, "asymmetry": 0.22}, "C": {"Vzz_1e21_V_per_m2": 0.13, "asymmetry": 0.48}, "S1": {"Vzz_1e21_V_per_m2": -1.09, "asymmetry": 0.48, "Vzz_axis": "along c", "isotope": "33S", "quadrupole_coupling_size_MHz": 1.82, "highest_NQR_line_MHz": 0.947}, "S2": {"Vzz_1e21_V_per_m2": -0.66, "asymmetry": 0.64, "Vzz_axis": "at 30° to its shortest bond (to Y)", "isotope": "33S", "quadrupole_coupling_size_MHz": 1.1, "highest_NQR_line_MHz": 0.588}}}, "structure": {"cell": {"a": 7.781, "b": 10.892, "c": 3.804}, "sites": [["Y", "4g", 0.2807, 0, 0], ["Y", "4j", 0, 0.2691, 0.5], ["C", "2c", 0.5, 0, 0.5], ["S", "2d", 0, 0, 0.5], ["S", "4e", 0.25, 0.25, 0]], "relaxed_in": "r²SCAN", "starting_structure": "a calculated one from the Alexandria database"}, "ground_state": {"method": "r²SCAN", "program": "dft", "energy_above_hull_meV_per_atom": 5, "magnetic_order": "none"}, "notes_on_the_results": {"notes": ["By Löwdin's projections, S1's p orbital along the axis of Vzz holds 1.63 electrons, and the two across it 1.61 each on average; S2's p orbital along the axis of Vzz holds 1.59 electrons, and the two across it 1.57 each on average. These counts move charge from anions to cations, so they compare only between sites with like neighbours, and to about 0.03 electron. In our tests an imbalance of under 0.2 electron followed the gradient poorly.", "At Y1, Y2 and C, a coarser mesh of k-points may change the gradient by up to a quarter, or by 0.04 × 10²¹ V/m² where it is small."]}, "run_times": {"this_property": ["r²SCAN single point with electric field gradients, 2 runs (8 atoms): 8 s (1,152 k-points) and 18 s (2,592 k-points) on 16 vCPUs (AMD EPYC).", "r²SCAN single point (8 atoms, 600 k-points): 22 s on 4 vCPUs (AMD EPYC).", "Together these used 8.4 vCPU-minutes."]}}